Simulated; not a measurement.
{"formula": "C15H18N2O2S", "space_group": "P-1", "property": "effective masses", "method": {"name": "r²SCAN+rVV10 without spin–orbit coupling or phonons, as the bare bands' conductivity masses, averaged over each edge's carriers at 300 K", "program": "The DFT code and BoltzTraP2 26.3.1"}, "notes": ["A carrier's mass is the harmonic mean over directions.", "The distance to the next band is the least at one k-point, among the states within 0.1 eV of the edge.", "A density-of-states mass gives the effective density of states at 300 K, and can lie under the conductivity mass where a band isn't parabolic.", "Values are capped at 50 mₑ. A heavier mass is only rough, and the interpolation's noise can make it far too light.", "Coordinates of k are in the reciprocal axes of the conventional cell.", "The remaining notes are on the crystal's structure and ground state.", "In a crystal of molecules, the gap in r²SCAN+rVV10 was typically 35 to 45% narrower than by G₀W₀ in our tests."], "values": {"electron_mass_mₑ": 21, "electron_masses_by_direction_mₑ": {"at 13° from a": 10, "at 13° from the normal to the ac plane": 38, "at 5° from c": "over 50"}, "electron_density_of_states_mass_mₑ": 12, "effective_density_of_conduction_states_at_300_K_per_cm3": 1.1e+21, "conduction_bottom_at": "zone-boundary point k = (0.5, 0, 0)", "distance_to_the_next_conduction_band_eV": 0.02, "hole_mass_mₑ": 16, "hole_masses_by_direction_mₑ": {"at 24° from [10−1]": 9.9, "at 3° from [101]": 20, "at 13° from the normal to the ac plane": 29}, "hole_density_of_states_mass_mₑ": 7.0, "effective_density_of_valence_states_at_300_K_per_cm3": 4.6e+20, "valence_top_at": "zone-boundary point k = (0.5, 0.5, 0)", "distance_to_the_next_valence_band_eV": 0.05}, "structure": {"cell": {"a": 7.909, "b": 7.891, "c": 11.789, "alpha": 86.65, "beta": 80.67, "gamma": 66.58}, "sites": [["C", "2i", 0.0457, 0.2266, 0.0033], ["C", "2i", 0.0592, 0.3771, 0.8206], ["C", "2i", 0.1328, 0.5776, 0.1768], ["C", "2i", 0.1504, 0.2792, 0.912], ["C", "2i", 0.1424, 0.7343, 0.9929], ["C", "2i", 0.1719, 0.9429, 0.3199], ["C", "2i", 0.2175, 0.1887, 0.5674], ["C", "2i", 0.2242, 0.9666, 0.4317], ["C", "2i", 0.2282, 0.6365, 0.084], ["C", "2i", 0.2451, 0.4647, 0.2663], ["C", "2i", 0.2509, 0.7889, 0.8921], ["C", "2i", 0.3229, 0.0396, 0.6331], ["C", "2i", 0.3234, 0.8221, 0.4966], ["C", "2i", 0.3517, 0.2295, 0.9217], ["C", "2i", 0.3714, 0.861, 0.5982], ["H", "2i", 0.0208, -0.0074, 0.3245], ["H", "2i", 0.1147, 0.152, 0.0742], ["H", "2i", 0.0883, 0.2473, 0.4234], ["H", "2i", 0.1723, 0.4987, 0.354], ["H", "2i", 0.1607, 0.907, 0.8477], ["H", "2i", 0.2368, 0.7983, 0.2948], ["H", "2i", 0.2174, 0.0242, 0.2531], ["H", "2i", 0.2797, 0.3178, 0.2527], ["H", "2i", 0.3172, 0.6748, 0.8302], ["H", "2i", 0.3642, 0.0694, 0.71], ["H", "2i", 0.3662, 0.682, 0.4672], ["H", "2i", 0.3754, 0.603, 0.0832], ["H", "2i", 0.3752, 0.4849, 0.2582], ["H", "2i", 0.3602, 0.8228, 0.9184], ["H", "2i", 0.3804, 0.1602, 1.0034], ["H", "2i", 0.3829, 0.3522, 0.9188], ["H", "2i", 0.4485, 0.1394, 0.8523], ["H", "2i", 0.4498, 0.7474, 0.6496], ["O", "2i", 0.0696, 0.653, 0.6915], ["O", "2i", 0.3694, 0.4019, 0.7136], ["N", "2i", 0.1531, 0.3699, 0.5864], ["N", "2i", 0.1719, 0.1418, 0.4698], ["S", "2i", 0.1762, 0.4552, 0.6992]], "relaxed_in": "r²SCAN+rVV10", "starting_structure": "a measured one from the Crystallography Open Database"}, "ground_state": {"method": "r²SCAN+rVV10", "program": "dft", "energy_above_hull_meV_per_atom": 171, "magnetic_order": "none"}, "notes_on_the_results": {"notes": ["Electrons, whose edge lies at the zone-boundary point k = (0.5, 0, 0): 9.99 mₑ at 13° from a, 38.5 at 13° from the normal to the ac plane and 66 at 5° from c, with a harmonic mean of 21.2. Their density-of-states mass, with all bands and valleys, is 12.3 mₑ. At the edge's own wavevector, the next band lies 0.23 eV higher. Among the states within 0.1 eV of the edge, that vertical distance falls to about 0.02 eV."], "on_the_method": {"known_error": "We have no test on crystals of molecules or on bands as narrow as its electrons' and holes', whose masses depend strongly on the functional, and whose real carriers often hop as small polarons."}}, "run_times": {"this_property": ["r²SCAN+rVV10 single point with band energies, 5 runs (76 atoms, 18 k-points): from 19 s (bands at 46 k-points) to 74 s (bands at 320 k-points) on 16 vCPUs, summing to 3.4 min.", "BoltzTraP2, band interpolation and Boltzmann transport (76 atoms, 4 bands, 393 irreducible k-points): 4 s on 4 vCPUs (AMD EPYC).", "Together these used 55 vCPU-minutes."]}}